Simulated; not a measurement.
{"film": "amorphous LaAlO₃", "guest": "Mn", "charge": "+2", "method": "Plane-wave PAW DFT in our DFT code, at Γ, in fixed periodic cells with one added atom of the guest. Many starts were proposed by a learned potential, and r²SCAN found every structure here, with a cutoff of 330 eV, coarse grids and a held total spin. Energies are single points at those structures, with a free spin and the program's search for lower electronic states, in r²SCAN, r²SCAN+rVV10 and PBEsol at 570 eV, and in HSE06 and DD-PBE0 at 510 eV. (The cutoffs are smooth, and the program's warnings quote their upper ends, 10% higher.) Another method may prefer another site, spin or path than r²SCAN's. DD-PBE0 is PBE0 with 1/ε∞ of exact exchange, here 0.29. A full shell with a wide gap was tested for a magnetic state only in r²SCAN. There is no spin–orbit coupling, and no thermal or zero-point term. A cell's highest filled and lowest empty Kohn–Sham levels are given where they lie at the guest, shifted for its images, which can put them outside the gap.", "cells": "The film is modelled by 6 periodic cells, with no surface, which were chosen from 8 for a low energy and a wide gap. First the learned potential PET-MAD-S 1.6 quenched them from the melt at a median rate of about 60 K/ps, with springs to keep hot anions from pairing. r²SCAN, in an earlier build of our DFT code, then aged each by keeping whichever of over 100 local disturbances lowered it, and r²SCAN+rVV10 relaxed it to zero stress. This record uses 2 of them.", "check_against_measurements": "This film and charge haven't been checked. In the method's main check, which it missed, singly charged ions' barriers in SiO₂ and As₂Se₃ were about a quarter too low. Six looser comparisons were from 56% too low to 31% too high, and four disputed or doubtful measurements were missed by factors of 2 to 9.", "known_errors": "Cells' barriers scatter by a median 21% of their mean. A missed chain leaves a barrier too high, and a missed site too low. Searched twice as hard from another seed, 11 barriers under 2.8 eV moved by a mean of 7% (37% at worst). Higher ones are usually too high: 11 moved by a mean of 12% (39% at worst), mostly downwards. The RPA, at r²SCAN's structures, differed from 113 full shells' barriers by a mean of 4%, and VASP's r²SCAN from 14 barriers by 1%. In cells four times as large, 9 barriers at charge +1 moved by a mean of 1.4%, and 3 other saddles weren't found again. Real films have rarer and deeper traps, and other defects, than a few small cells do.", "film_alone": {"atoms_in_a_cell": {"Al": 21, "La": 21, "O": 63}, "density_g_per_cm3": 4.99, "r²SCAN_permittivity_at_Γ_as_a_median_of_three_cells": {"static": 16.14, "optical": 3.48}, "gap_at_Γ_eV": {"r²SCAN": 4.15, "r²SCAN+rVV10": 4.06, "PBEsol": 3.61, "HSE06": 5.2, "DD-PBE0": 6.3}}, "definitions": "A cell's barrier is the highest top on the lowest chain of hops found that takes the guest from its lowest site to a site at least 10 Å away, and counts from the lowest site. The search, in r²SCAN, pulled the guest from the low sites in many directions, ran elastic bands between some of them, converged the saddles that mattered, and relaxed to both sides of each. The other methods were run only at the first site and r²SCAN's one or two highest tops, so they can miss their own highest. It's that atom's own barrier, with no field and no other defect. The charge is the whole cell's, and the barrier has no correction for its images. The film's strain energy is that of its atoms as they stand, with the guest taken away, over the untouched film. Its lasting change compares the last site with the first, each emptied and relaxed. Two of the film's atoms count as bonded up to 0.33 Å over their covalent radii's sum, unless both are Si, Ge, B or P and they share two or more N, O or C neighbours. A bond is listed as broken or made only if their distance also changes by over 0.5 Å, and a metal's contacts with metals, Si or Ge aren't listed.", "this_charge's_mean_energy_over_the_stablest_at_mid-gap_eV": {"r²SCAN": 0.0, "HSE06": 0.0}, "mean_barrier_eV": {"r²SCAN": 2.74, "r²SCAN+rVV10": 2.74, "PBEsol": 2.42, "HSE06": 2.76, "DD-PBE0": 2.8}, "methods_spread_percent_of_r²SCAN's": 14, "methods_agree_on_the_cells'_order": true, "rates": {"about": "log₁₀ of the rate a second of such a move, from each method's mean barrier, with an assumed prefactor of 10¹³ a second, no field, and the film and the charge unchanged. An error of 0.2 eV is 1.5 powers of ten at 400 °C.", "100 °C": {"r²SCAN": -24.0, "r²SCAN+rVV10": -24.0, "PBEsol": -19.7, "HSE06": -24.3, "DD-PBE0": -24.8, "r²SCAN's_slowest_and_fastest_cells": [-24.8, -23.2]}, "400 °C": {"r²SCAN": -7.5, "r²SCAN+rVV10": -7.5, "PBEsol": -5.1, "HSE06": -7.7, "DD-PBE0": -8.0, "r²SCAN's_slowest_and_fastest_cells": [-8.0, -7.0]}}, "by_cell": {"cell 1": {"search": "4 paths that a learned potential proposed, 309 pulls and 14 bands met 114 sites and 33 converged saddles, in 13,085 force calls, of which the last 3,891 gained little or nothing.", "barrier_eV": {"r²SCAN": 2.68, "r²SCAN+rVV10": 2.7, "PBEsol": 2.15, "HSE06": 2.65, "DD-PBE0": 2.71}, "r²SCAN": {"lowest_site": {"film's_bonds_changed": {"broken": {"Al–O": 1, "La–O": 7}, "made": {"La–O": 11}}, "neighbours_Å": "O 2.03, O 2.04, O 2.08, O 2.09", "guest's_Bader_charge_e": 1.45, "cell's_moment_μB": 5.0, "guest's_Hirshfeld_moment_μB": 4.45, "highest_filled_level": {"over_the_film's_valence_edge_eV": 1.26, "share_on_the_guest": 0.6}, "film's_strain_energy_eV": 3.37, "atoms_within_3.6_Å_of_the_guest_xyz": "O 0.70 -0.75 1.76; O 0.19 -1.50 -1.37; O -0.06 1.92 0.82; O -2.06 0.12 -0.32; O -0.21 1.29 -2.42; La -1.44 2.78 -0.84; Al -0.66 -3.02 -1.04; Al 2.36 -1.26 1.87; La -1.77 -0.47 -2.75; La -1.29 -1.77 2.55; O -1.55 -3.09 0.51; Al -3.47 0.29 0.69; La 2.06 2.55 1.42"}, "highest_top": {"distance_from_the_lowest_site_Å": 8.7, "film's_bonds_changed_since_then": {"broken": {"La–O": 14}, "made": {"Al–O": 1, "La–O": 10}}, "neighbours_Å": "O 1.82, O 1.99, O 2.09, O 2.36, Al 2.38, La 2.98", "guest's_Bader_charge_e": 1.34, "cell's_moment_μB": 5.0, "guest's_Hirshfeld_moment_μB": 4.3, "highest_filled_level": {"over_the_film's_valence_edge_eV": 0.4, "share_on_the_guest": 0.5}, "lowest_empty_level": {"over_the_film's_valence_edge_eV": 2.91, "share_on_the_guest": 0.67}, "film's_strain_energy_eV": 3.9, "atoms_within_3.6_Å_of_the_guest_xyz": "O -1.70 -0.14 -0.65; O 1.68 0.10 1.07; O -0.38 1.72 1.13; O 1.33 1.67 -1.02; Al 1.35 1.81 0.75; O -0.79 -1.70 2.24; La 0.73 -2.34 -1.69; La -2.57 0.11 1.66; Al -2.39 -0.33 -2.23; Al 0.50 2.29 -2.42; Al 3.17 -0.81 0.94; O -0.02 -3.45 0.29; O 2.95 -1.84 -0.44"}, "hops": [{"top_eV": 2.54, "neighbours_at_the_top_Å": "O 1.94, O 2.00, O 2.02, O 2.22, O 2.31, La 2.81", "next_site_eV": 1.48, "neighbours_there_Å": "O 2.03, O 2.11, O 2.29, O 2.31, O 2.43, O 2.44", "guest_moves_Å": 3.6, "film's_largest_move_Å": 3.0, "lesser_sites_passed": 1}, {"top_eV": 2.54, "neighbours_at_the_top_Å": "O 1.87, O 1.88, O 2.02, O 2.57, La 2.84, La 2.99", "next_site_eV": 0.69, "neighbours_there_Å": "O 2.05, O 2.15, O 2.16, O 2.18, O 2.21", "guest_moves_Å": 4.1, "film's_largest_move_Å": 2.2, "lesser_sites_passed": 2}, {"top_eV": 1.16, "neighbours_at_the_top_Å": "O 2.05, O 2.06, O 2.10, O 2.11, O 2.35, La 3.38", "next_site_eV": 0.92, "neighbours_there_Å": "O 2.00, O 2.03, O 2.10, O 2.17, O 2.24, La 2.96, La 2.97", "guest_moves_Å": 0.4, "film's_largest_move_Å": 1.6, "lesser_sites_passed": 1}, {"top_eV": 2.68, "neighbours_at_the_top_Å": "O 1.82, O 1.99, O 2.09, O 2.36, Al 2.38, La 2.98", "next_site_eV": 1.46, "neighbours_there_Å": "O 1.98, O 2.00, O 2.05, O 2.29, O 2.45", "guest_moves_Å": 4.0, "film's_largest_move_Å": 1.2, "lesser_sites_passed": 2}, {"top_eV": 2.37, "neighbours_at_the_top_Å": "O 2.01, O 2.06, O 2.20, O 2.23, O 2.55, La 3.03", "next_site_eV": 1.5, "neighbours_there_Å": "O 2.02, O 2.05, O 2.13, O 2.28", "guest_moves_Å": 2.2, "film's_largest_move_Å": 2.1, "lesser_sites_passed": 1}], "film's_bonds_changed_at_the_end": {"broken": {"La–O": 9}, "made": {"La–O": 8}}, "lasting_change_in_the_film_eV": 1.86}}, "cell 2": {"search": "17 paths that a learned potential proposed, 538 pulls and 26 bands met 169 sites and 54 converged saddles, in 23,313 force calls, of which the last 4,920 gained little or nothing. It had gone on from a lower site that was found after it first ended.", "barrier_eV": {"r²SCAN": 2.8, "r²SCAN+rVV10": 2.78, "PBEsol": 2.69, "HSE06": 2.88, "DD-PBE0": 2.9}, "r²SCAN": {"lowest_site": {"film's_bonds_changed": {"broken": {"Al–O": 4, "La–O": 9}, "made": {"Al–O": 4, "La–O": 13}}, "neighbours_Å": "O 1.97, O 2.00, O 2.00, O 2.08", "guest's_Bader_charge_e": 1.45, "cell's_moment_μB": 5.0, "guest's_Hirshfeld_moment_μB": 4.41, "highest_filled_level": {"over_the_film's_valence_edge_eV": 0.92, "share_on_the_guest": 0.6}, "film's_strain_energy_eV": 3.34, "atoms_within_3.6_Å_of_the_guest_xyz": "O 0.40 -0.74 1.77; O 1.62 -0.43 -1.07; O -1.96 -0.16 -0.37; O 1.02 1.79 0.27; Al 2.79 -1.49 -0.36; O -1.14 2.57 1.64; Al 1.04 -2.34 2.06; Al 0.16 3.25 0.65; La 1.81 2.01 -2.08; La -0.56 0.65 3.32; La -1.97 -0.12 -2.89; Al -3.31 -1.26 -0.02; O 2.24 -2.67 0.81"}, "highest_top": {"distance_from_the_lowest_site_Å": 3.4, "film's_bonds_changed_since_then": {"broken": {"Al–O": 4, "La–O": 10}, "made": {"Al–O": 4, "La–O": 10}}, "neighbours_Å": "O 1.92, O 2.03, O 2.12, O 2.31", "guest's_Bader_charge_e": 1.41, "cell's_moment_μB": 5.0, "guest's_Hirshfeld_moment_μB": 4.4, "highest_filled_level": {"over_the_film's_valence_edge_eV": 0.52, "share_on_the_guest": 0.57}, "lowest_empty_level": {"over_the_film's_valence_edge_eV": 3.34, "share_on_the_guest": 0.6}, "film's_strain_energy_eV": 4.04, "atoms_within_3.6_Å_of_the_guest_xyz": "O -1.67 0.86 -0.37; O 0.89 -0.85 1.61; O 0.62 0.18 -2.02; O 0.02 -2.24 -0.60; Al 1.17 -1.54 -1.83; Al 0.24 -2.41 1.16; O -0.31 1.63 2.14; O 2.55 -0.93 -0.78; La 2.61 0.92 1.44; La -0.62 2.42 -1.90; Al -3.11 -0.13 -0.55; O 1.63 2.85 -0.23; O -1.24 -2.44 2.08"}, "hops": [{"top_eV": 2.36, "top_is": "the highest point of a pull or a band, as no saddle converged", "neighbours_at_the_top_Å": "O 1.91, O 1.97, O 2.12, O 2.54", "next_site_eV": 1.01, "neighbours_there_Å": "O 1.96, O 2.05, O 2.11, O 2.20, O 2.64", "guest_moves_Å": 2.5, "film's_largest_move_Å": 2.0, "lesser_sites_passed": 1}, {"top_eV": 2.77, "neighbours_at_the_top_Å": "O 1.90, O 2.00, O 2.13, O 2.38", "next_site_eV": 2.25, "neighbours_there_Å": "O 2.06, O 2.09, O 2.15, O 2.15, O 2.19, La 2.96", "guest_moves_Å": 2.7, "film's_largest_move_Å": 1.3, "lesser_sites_passed": 4}, {"top_eV": 2.8, "neighbours_at_the_top_Å": "O 1.92, O 2.03, O 2.12, O 2.31", "next_site_eV": 0.52, "neighbours_there_Å": "O 1.97, O 1.98, O 2.12, O 2.13", "guest_moves_Å": 3.0, "film's_largest_move_Å": 1.8, "lesser_sites_passed": 5}, {"top_eV": 2.55, "neighbours_at_the_top_Å": "O 1.82, O 1.98, O 2.00, La 2.95", "next_site_eV": 1.64, "neighbours_there_Å": "O 1.92, O 1.99, O 2.07, O 2.30, O 2.42", "guest_moves_Å": 4.9, "film's_largest_move_Å": 2.5, "lesser_sites_passed": 8}, {"top_eV": 2.37, "neighbours_at_the_top_Å": "O 1.86, O 1.96, O 2.04", "next_site_eV": 1.09, "neighbours_there_Å": "O 1.93, O 1.95, O 1.99, O 2.05", "guest_moves_Å": 3.0, "film's_largest_move_Å": 1.0, "lesser_sites_passed": 1}, {"top_eV": 2.8, "top_is": "a site with next to no barrier beside it", "neighbours_at_the_top_Å": "O 1.91, O 1.97, O 2.09, O 2.11, La 2.73", "next_site_eV": 2.29, "neighbours_there_Å": "O 1.85, O 2.00, O 2.17, O 2.23", "guest_moves_Å": 4.0, "film's_largest_move_Å": 1.1, "lesser_sites_passed": 3}], "film's_bonds_changed_at_the_end": {"broken": {"Al–O": 4, "La–O": 12}, "made": {"Al–O": 5, "La–O": 8}}, "lasting_change_in_the_film_eV": -0.69}}}, "doubts": ["Some of these results are doubtful; see the notes after them."], "notes_on_the_results": {"doubts": ["In cell 1 the guest leaves the film damaged, so a lower way probably exists, which may be a collective one.", "In the single step over the highest top in cell 2, one of the film's atoms moves 1.5 Å, and the guest only 0.3 Å. That may be what frees the guest, or a lower chain may avoid it."]}, "run_times": ["further relaxations at one charge, in r²SCAN at the searches' cutoff, in our DFT code, 2 runs (106 atoms): 148 to 163 s each on one H100.", "a stretch of the search for hops, in r²SCAN at the searches' cutoff, in our DFT code, 8 runs (106 atoms): 589 to 1,267 s each on one H100.", "searches for saddles and their ends with a learned potential, and not DFT, 6 runs (106 atoms): 377 to 472 s each on one shared H100.", "saddles from proposed paths, in r²SCAN at the searches' cutoff, in our DFT code, 3 runs (106 atoms): 171 to 286 s each on one H100.", "bands that could complete a lower chain, in r²SCAN at the searches' cutoff, in our DFT code, 5 runs (106 atoms): 28 to 81 s each on one H100.", "single points in r²SCAN, with the search for lower states, in our DFT code, 9 runs (105 to 106 atoms): 70 to 961 s each on 8 vCPUs (AMD EPYC, AMD EPYC 9755).", "single points in r²SCAN, then r²SCAN+rVV10, then PBEsol, with the search for lower states, in our DFT code, 6 runs (106 atoms): 201 to 440 s each on 8 vCPUs (AMD EPYC, AMD EPYC 9755, Intel Xeon).", "single points in HSE06, then DD-PBE0, with the search for lower states, in our DFT code, 6 runs (106 atoms): 29 to 49 s each on one H100.", "relaxations of the film with the guest taken out, in r²SCAN at the searches' cutoff, in our DFT code, 3 runs (105 atoms): 383 to 703 s each on 4 vCPUs (AMD EPYC 9755, Intel Xeon)."]}